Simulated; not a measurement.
{"material": "amorphous Si₇₂Ba₂₈ oxide", "nominal_atomic_percent": {"Ba": 10.29, "O": 63.24, "Si": 26.47}, "how_its_cells_were_made": "The learned potential PET-MAD-S 1.6 cooled 6 melts of about 98 atoms (starting temperature 3900 to 4300 K) at 86 to 95 K/ps, with its pressure corrected to DFT's, to 45% of their starting temperature, and then to 300 K in a few ps. VASP, in r²SCAN+rVV10 without spin, then relaxed each glass's atoms and volume at 0 K. Springs kept the hot anions from pairing. So fast a quench leaves more disorder than a real glass has, and the composition may really crystallise or unmix.", "cell": "Number 5 of 6. One cell's values scatter about the glass's.", "atoms_in_the_cell": {"Ba": 10, "O": 62, "Si": 26}, "structure": {"method": "A learned potential's quench, last relaxed in r²SCAN+rVV10 by our DFT code.", "cubic_cell_side_angstrom": 11.498, "positions_angstrom": {"Ba": [[9.23, 7.31, 0.56], [2.88, 8.82, 5.29], [1.8, 3.04, 8.18], [5.14, 6.36, 2.69], [5.69, 2.2, 2.6], [4.77, 1.44, 10.41], [10.94, 8.1, 7.88], [10.48, 9.57, 3.94], [1.74, 1.47, 3.34], [9.31, 4.4, 8.8]], "O": [[11.08, 1.69, 9.87], [10.96, 2.74, 7.54], [9.58, 7.08, 4.59], [7.04, 6.52, 5.17], [4.46, 3.14, 6.76], [7.7, 7.11, 2.66], [0.68, 7.95, 2.85], [0.32, 5.75, 1.84], [9.44, 9.57, 9.5], [5.38, 7.39, 10.0], [11.48, 0.12, 7.81], [10.82, 5.11, 11.17], [9.24, 0.48, 11.41], [7.16, 11.29, 9.44], [1.73, 1.07, 5.96], [10.93, 1.76, 3.84], [0.48, 10.04, 5.82], [2.41, 10.47, 7.4], [10.2, 2.92, 0.55], [9.01, 1.26, 8.28], [6.93, 4.41, 2.63], [1.37, 7.04, 6.38], [9.53, 5.9, 6.86], [5.84, 0.2, 0.73], [2.68, 0.58, 9.46], [5.17, 8.67, 4.14], [0.98, 3.43, 1.29], [4.91, 9.23, 0.36], [11.41, 5.15, 5.1], [7.25, 11.33, 6.84], [2.34, 4.52, 6.03], [6.51, 1.96, 5.48], [6.1, 6.61, 7.65], [2.85, 7.71, 2.12], [11.4, 0.51, 0.89], [1.43, 9.57, 9.58], [7.87, 6.43, 9.73], [4.78, 5.44, 5.59], [8.9, 4.55, 4.56], [4.05, 9.79, 9.42], [6.5, 2.0, 8.12], [6.29, 11.16, 4.35], [8.42, 2.46, 3.05], [2.12, 6.1, 4.04], [0.5, 7.31, 10.62], [2.99, 7.79, 10.73], [2.06, 10.24, 3.11], [9.32, 0.07, 2.53], [1.43, 9.38, 0.66], [6.83, 4.28, 6.76], [6.7, 9.73, 2.23], [0.32, 5.42, 8.78], [8.76, 0.63, 4.9], [10.14, 9.54, 1.23], [9.62, 4.7, 2.06], [7.07, 8.81, 8.73], [3.91, 3.32, 4.12], [7.4, 9.57, 11.29], [2.79, 5.33, 1.75], [3.57, 3.04, 0.6], [1.95, 4.83, 10.79], [7.79, 8.99, 4.51]], "Si": [[1.8, 8.98, 2.19], [1.11, 11.28, 6.64], [10.55, 1.52, 11.39], [4.39, 8.56, 10.47], [9.87, 5.6, 5.34], [7.91, 9.8, 9.73], [3.83, 4.09, 5.49], [11.01, 4.33, 1.18], [9.47, 1.33, 3.56], [6.21, 10.15, 0.76], [8.01, 7.38, 4.18], [1.37, 5.76, 5.45], [10.64, 1.4, 8.29], [6.7, 7.26, 9.04], [6.4, 9.59, 3.81], [7.53, 0.68, 8.18], [9.99, 11.09, 1.1], [1.56, 8.53, 10.81], [6.23, 5.76, 6.31], [2.39, 4.12, 0.75], [8.46, 4.12, 3.04], [0.61, 5.66, 10.31], [6.07, 2.85, 6.77], [7.24, 0.48, 5.36], [2.64, 10.56, 9.0], [1.66, 6.45, 2.48]]}}, "density": {"method": "The volume that VASP's r²SCAN+rVV10 gave after the learned potential's quench.", "known_error": "It was 4% from the measured density (root mean square) in 45 oxide glasses and dense films.", "g_per_cm3": 3.38}, "thermal_conductivity": {"method": "Calculated by the harmonic theory of Allen and Feldman, in r²SCAN+rVV10 without spin, by our plane-wave PAW DFT code. That relaxed the cell's atoms again at its volume, to 0.003 eV/Å, and found its force constants by perturbation theory, at 500 eV and Γ. They were interpolated to 4×4×4 wavevectors, with the long-ranged forces of the Born charges. A mode's diffusivity sums its couplings to the others by the heat flux, and we gave that sum's delta function a Gaussian's standard deviation of 1.4 meV, which is four spacings of the lower half of the modes. The modes have Bose–Einstein statistics, and the structure is frozen at every temperature. Anharmonicity, the long free paths of sound waves, any electrons' heat and a film's interfaces are left out.", "known_error": "It usually reads low, and it failed its check on films. For about 55 bulk oxide glasses at room temperature, it gave a median 0.8 of the measured value, and 0.65 to 1.1 for eight in ten. About a quarter of those were measured as diffusivities, which we multiplied by our own heat capacities. For 19 oxide and nitride films the median was 0.8 too, but that range was 0.5 to 1.6, and it predicted the changes between one laboratory's films no better than assuming none. In–Zn and In–Ga–Zn oxides read 0.45 to 0.75, and no oxide of Hf or Zr could be checked. Other temperatures are nearly unchecked, and the cold values can be much lower still, as Si₃N₄'s was at 100 K.", "at_300_k_w_per_m_k": 0.578, "along_x_y_and_z_at_300_k_w_per_m_k": [0.52, 0.617, 0.597], "by_temperature_w_per_m_k": {"100 K": 0.323, "150 K": 0.418, "200 K": 0.487, "250 K": 0.538, "300 K": 0.578, "400 K": 0.635, "500 K": 0.671, "600 K": 0.695}}, "dielectric_response": {"method": "Perturbation theory in r²SCAN+rVV10 by our DFT code, on a shifted 2×2×2 mesh, with the ions' part from the harmonic modes at Γ. One soft mode can dominate that part in a cell.", "known_error": "These weren't themselves checked against measurements. In 356 oxide cells both constants were a median 2% above those of a method in VASP, whose static constant erred by about 25% against measured oxides. That one was 1.6 to 1.8 times too high for five of nine films with much La or Zr, and only 0.4 to 0.6 of the four highest measured constants, those of Nb₂O₅, SrTa₂O₆, LaLuO₃ and a bismuth borate.", "electronic_dielectric_constant": 2.53, "static_dielectric_constant": 8.01, "mean_born_charges_e": {"Ba": 2.6, "O": -1.74, "Si": 3.15}}, "run_times": ["r²SCAN+rVV10 relaxation, perturbation theory with a field and Allen–Feldman sums in our DFT code (98 atoms): 471 s on 16 vCPUs (AMD EPYC)."]}